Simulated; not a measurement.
{"formula": "RuRh2Pt6", "space_group": "C2/m", "property": "magnetic ground state among collinear orders", "method": {"name": "r²SCAN", "program": "dft", "known_error": "On metals with no moment on V to Ni or in an f shell in our tests, it told rightly whether a magnet has a net moment or is an antiferromagnet in 4 of 7, gave moments to 7 of 18 that have no magnetic order, and made weak magnets' moments several times too large. Its competing phases and elements may have used any of our builds. Put on one zero, their energies agreed within 0.13 meV per atom in nine of ten, but about one magnetic run in fifty ended in another state."}, "notes": ["The moments are spins alone, and a site's is that within a sphere whose radius is about 0.4 of its atom's shortest bond.", "A label such as Pt1 counts that element's sites, in the structure's order.", "The values with spin–orbit coupling rest on a further run, with no atom moved and the spins started along c. All the others leave it out.", "The magnetic orders were compared without spin–orbit coupling, which is strong on Ru, and can change which is lowest.", "r²SCAN can give a metal moments that are too large, or that the real one lacks, and can choose the wrong order."], "caution": "Some of these results are doubtful; see the notes after them.", "structure": {"cell": {"a": 8.72, "b": 3.895, "c": 8.259, "beta": 108.53}, "sites": [["Ru", "2a", 0, 0, 0], ["Rh", "4i", 0.3341, 0, 0.4471], ["Pt", "4i", 0.001, 0, 0.3341], ["Pt", "4i", 0.3336, 0, 0.1103], ["Pt", "4i", 0.3343, 0, 0.7767]], "relaxed_in": "r²SCAN", "starting_structure": "a calculated one from the Alexandria database"}, "values": {"magnetic_order": "antiferromagnetic", "kind_of_order_is_decided_in_this_method": true, "net_moment_μB_per_formula_unit": 0.0, "site_moments_μB": {"Ru": [1.14, -1.14], "Rh": [0.24, -0.24], "Pt1": [0.12, -0.12], "Pt2": [0.04, -0.04], "Pt3": [0.11, -0.11]}, "with_spin_orbit": {"sizes_of_spin_moments_μB": {"Ru": 0.68, "Rh": 0.13}}, "without_it_on_the_same_k_points": {"sizes_of_spin_moments_μB": {"Ru": 1.14, "Rh": 0.24}}, "list_of_orders": [{"order": "the ground state's order (spins opposed in 2/3 of the Rh–Rh pairs at 2.74 Å)", "energy_meV_per_magnetic_atom": -8.2}, {"order": "no moments", "energy_meV_per_magnetic_atom": 0}, {"order": "parallel spins (0.3 μB on Ru)", "energy_meV_per_magnetic_atom": 0.5}]}, "ground_state": {"method": "r²SCAN", "program": "dft", "energy_above_hull_meV_per_atom": 24}, "notes_on_the_results": {"notes": ["By their coarse meshes of k-points, the list's energies can be several meV off.", "Spins are parallel out to 3.89 Å, and opposed in all of the Ru–Ru pairs at 4.78 Å. The spins form alternating (100) layers, 4.1 Å apart.", "This is the lowest state found from 13 collinear starts. The list's distances and energies, per Ru, are from rougher runs with fewer k-points, on the structure relaxed from parallel spins. With the two compared states relaxed and with the full k-points, this state lies 6.3 meV per Ru below parallel spins."]}}